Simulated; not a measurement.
{"formula": "Y8C3NS4", "space_group": "R-3m", "property": "Bader charges", "method": {"name": "r²SCAN, with Bader's analysis of the density", "program": "our DFT code", "known_error": "In our tests on over 100 crystals, our DFT code's and VASP's mean charges of an element differed by 0.01 e in the median, and by about 0.3 e at most, in perchlorates, where our DFT code's match a calculation with all the electrons."}, "notes": ["A Bader charge is not an oxidation state: in a salt it's usually smaller, and in an alloy it also counts how the atoms share the space.", "Our own script averages the atoms' charges, and gives any maximum of the density on a bond between two like atoms of a non-metal or metalloid to those atoms.", "Electrons between the atoms, as in an electride, count as an atom's unless the density has a maximum there."], "structure": {"cell": {"a": 7.39, "c": 18.93}, "sites": [["Y", "6c", 0, 0, 0.2381], ["Y", "18h", 0.1661, 0.8339, 0.0963], ["C", "9d", 0.5, 0, 0.5], ["N", "3b", 0, 0, 0.5], ["S", "3a", 0, 0, 0], ["S", "9e", 0.5, 0, 0]], "relaxed_in": "r²SCAN", "starting_structure": "a calculated one from the Alexandria database"}, "values": {"mean_charges_e": {"Y": 1.86, "C": -2.3, "N": -2.0, "S": -1.5}, "mean_basin_volumes_Å3": {"Y": 14.2, "C": 20.6, "N": 18.3, "S": 26.1}}, "ground_state": {"method": "r²SCAN", "program": "our DFT code", "energy_above_hull_meV_per_atom": 0, "magnetic_order": "none"}, "run_times": {"this_property": ["Our DFT code, r²SCAN single point with Bader charges (16 atoms, 9×9×9 k-mesh): 14 s on 16 vCPUs (AMD EPYC)."]}}